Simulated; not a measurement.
{"subject": "a clean grain boundary", "material": "Cu (fcc)", "boundary": "Σ41 (910)[001] symmetric tilt boundary", "method": "Plane-wave PAW DFT in our DFT code, at 0 K, without vibrations or spin–orbit coupling. The cell is a periodic bicrystal of 134 atoms, with two equivalent boundaries about 13 Å apart. r²SCAN relaxed its atoms (to 0.01 eV/Å, from a shaken start in place of the program's test for saddles) and its third vector, with the other two held at r²SCAN's bulk lattice. The boundary's energy is the bicrystal's excess over the perfect crystal, on the same k-points in the plane. The work of separation is the energy to part one boundary into two faces in the same repeat, so it has no plastic work and no larger reconstruction. The faces are as the cut leaves them, and may keep part of the boundary. r²SCAN relaxed the faces on a coarser mesh, and their energy is on the bicrystal's. The values in PBEsol and RPBE are single points on r²SCAN's structures, scaled evenly to each method's own bulk volume. The bicrystal's mesh has 64 k-points, a Gaussian smearing of 0.15 eV is extrapolated to none, and the smooth cutoff's middle is 450 eV in r²SCAN, 450 eV in PBEsol and 450 eV in RPBE. The search for lower electronic states was on for these energies.", "search": "Potentials only proposed the structures. 1,128 trials, many with annealing, varied the grains' slide and the boundary's number of atoms, in one coincidence cell alone. Most ran on the learned potential NEP89, and the learned potential PET-MAD ranked the best. The first two searches, which were independent, ended on the same energy. r²SCAN relaxed 3 candidates, and this is the lowest that ended soundly, or the simplest within 0.003 J/m² plus 0.7% of it. The cut is the weakest that the potential found among 112 flat and wavy ones, with the two weakest compared in r²SCAN.", "lab_check": "This sort missed its lab check, of clean boundaries in metals. The median of three of our higher-energy boundaries stood for a polycrystal. The energies were measured hot, and ours are at 0 K. Works of separation are unchecked.", "our_tests": "These are of samples from all our crystals. Of 62 boundaries searched again, about three times as long and from other seeds, 4 fell by 3 to 5% in energy and no other by over 1%. In 30, grains 1.7 times as thick changed the energy by 1.3% on average (at most 6.5%), and the excess volume by 0.03 Å (10% of its mean). Relaxing 13 again, with no symmetry and the program's own tolerances and test for saddles, left 12 within 0.5%, while one grain of the other transformed. On six, VASP's r²SCAN was within 3% of our DFT code's in the work of separation, and in the energy within 4%, or 0.003 J/m² for a twin of 0.02.", "doubts": ["Some of these results are doubtful; see the notes after them."], "geometry": {"relation": "The upper grain is the lower one turned by 180° about the boundary's normal.", "disorientation_deg": 12.7, "lower_grain's_directions": {"x": "[001]", "y": "[1-90]"}, "r²SCAN_lattice_constants_A": [3.576, 3.576, 3.576], "in_series": ["symmetric tilt about [001], at 12.7° (the tilt angle, which is 0° on (100))"]}, "boundary_energy_J_m2": {"r²SCAN": 0.757, "PBEsol": 0.793, "RPBE": 0.625}, "work_of_separation_J_m2": {"r²SCAN": 2.91, "PBEsol": 3.06, "RPBE": 2.03}, "agreement": "The methods agree on the sign of the boundary's energy, and span 22% of r²SCAN's value. The methods agree on the sign of the work of separation, and span 35% of r²SCAN's value.", "r²SCAN_form": {"about": "A bond joins atoms within 3.05 Å. An atom is disturbed if its nearest shells, of twelve or more atoms, lie, as a root mean square, over a tenth of the shortest bond from their places in either grain. A hole's radius is the distance from its middle to the nearest nucleus. Counts are for one boundary.", "excess_volume_A3_per_A2": 0.13, "repeat_in_coincidence_cells": 1, "repeat's_area_A2": 57.9, "the_boundary's_plane_is": "a mirror", "disturbed_atoms_per_nm2": 22.5, "net_bonds_missing_per_nm2": 6.9, "bonds_cut_in_separation_per_nm2": 60.5, "shortest_distances_A": {"bicrystal": {"Cu–Cu": 2.32}, "bulk": {"Cu–Cu": 2.53}}, "roomiest_hole's_radius_A": {"bicrystal": 2.04, "bulk": 1.79}}, "r²SCAN_sites": {"about": "The 12 most disturbed of the boundary's unlike sites, and then the bulk's.", "columns": ["element", "height_over_the_boundary_A", "in_each_repeat", "bonds", "shortest_bond_A", "mean_bond_A", "voronoi_volume_A3", "bader_charge_e"], "rows": [["Cu", 1.16, 2, 10, 2.32, 2.49, 11.9, -0.05], ["Cu", 0.0, 1, 12, 2.58, 2.76, 14.8, 0.12], ["Cu", 0.0, 1, 10, 2.36, 2.39, 10.4, -0.07], ["Cu", 1.51, 2, 12, 2.36, 2.53, 11.5, 0.02], ["Cu", 0.0, 1, 12, 2.58, 2.62, 12.8, 0.01], ["Cu", 2.26, 2, 12, 2.34, 2.6, 12.2, -0.01], ["Cu", 2.76, 2, 11, 2.41, 2.51, 11.6, -0.01], ["Cu", 0.0, 1, 12, 2.46, 2.49, 10.9, 0.0], ["Cu", 0.0, 1, 12, 2.52, 2.56, 11.9, 0.0], ["Cu", 0.0, 1, 12, 2.52, 2.54, 11.6, 0.0], ["Cu", 0.0, 1, 12, 2.49, 2.51, 11.2, 0.0], ["Cu", 0.0, 1, 12, 2.51, 2.52, 11.4, 0.0], ["Cu", "bulk", null, 12, 2.53, 2.53, 11.4, 0.0]]}, "r²SCAN_other_forms": [{"repeat_in_coincidence_cells": 1, "boundary_energy_J_m2": 0.792, "excess_volume_A3_per_A2": 0.18}, {"repeat_in_coincidence_cells": 1, "boundary_energy_J_m2": 0.815, "excess_volume_A3_per_A2": 0.17}], "r²SCAN_structure": {"about": "The relaxed bicrystal, in Cartesian Å. One boundary lies at z = 13.35, and the other at about 0.", "cell": [[3.576, 0.0, 0.0], [0.0, 16.189, 0.0], [0.0, 0.0, 26.71]], "atoms": ["Cu 1.79 14.60 0.00", "Cu 0.00 12.74 0.00", "Cu 1.79 2.07 0.00", "Cu 0.00 0.26 0.00", "Cu 0.00 3.84 0.00", "Cu 1.79 5.60 0.00", "Cu 0.00 7.34 0.00", "Cu 1.79 9.06 0.00", "Cu 1.79 11.15 1.16", "Cu 0.00 9.34 1.51", "Cu 1.79 7.43 1.73", "Cu 0.00 5.65 1.78", "Cu 1.79 3.88 1.80", "Cu 0.00 2.11 1.81", "Cu 1.79 0.34 1.84", "Cu 0.00 14.81 1.92", "Cu 1.79 13.21 2.26", "Cu 0.00 11.44 2.76", "Cu 1.79 9.54 3.13", "Cu 0.00 7.66 3.38", "Cu 1.79 5.79 3.53", "Cu 0.00 3.99 3.60", "Cu 1.79 2.24 3.65", "Cu 0.00 0.53 3.74", "Cu 1.79 15.07 3.91", "Cu 0.00 13.41 4.15", "Cu 1.79 11.64 4.45", "Cu 0.00 9.78 4.76", "Cu 1.79 7.87 5.03", "Cu 0.00 5.99 5.23", "Cu 1.79 4.16 5.39", "Cu 0.00 2.41 5.51", "Cu 1.79 0.73 5.65", "Cu 0.00 15.27 5.81", "Cu 1.79 13.59 6.00", "Cu 0.00 11.84 6.20", "Cu 1.79 9.99 6.43", "Cu 0.00 8.09 6.68", "Cu 1.79 6.19 6.92", "Cu 0.00 4.35 7.16", "Cu 1.79 2.60 7.36", "Cu 0.00 0.92 7.54", "Cu 1.79 15.46 7.71", "Cu 0.00 13.78 7.84", "Cu 1.79 12.03 7.97", "Cu 0.00 10.20 8.12", "Cu 1.79 8.32 8.33", "Cu 0.00 6.41 8.59", "Cu 1.79 4.55 8.90", "Cu 0.00 2.78 9.20", "Cu 1.79 1.12 9.45", "Cu 0.00 15.66 9.62", "Cu 1.79 13.95 9.70", "Cu 0.00 12.20 9.75", "Cu 1.79 10.40 9.82", "Cu 0.00 8.53 9.98", "Cu 1.79 6.65 10.23", "Cu 0.00 4.75 10.59", "Cu 1.79 2.98 11.09", "Cu 0.00 1.38 11.43", "Cu 1.79 15.85 11.51", "Cu 0.00 14.08 11.54", "Cu 1.79 12.31 11.55", "Cu 0.00 10.54 11.57", "Cu 1.79 8.76 11.62", "Cu 0.00 6.85 11.84", "Cu 1.79 5.04 12.19", "Cu 1.79 1.59 13.35", "Cu 0.00 3.45 13.35", "Cu 1.79 14.12 13.35", "Cu 0.00 15.93 13.35", "Cu 0.00 12.35 13.35", "Cu 1.79 10.59 13.35", "Cu 0.00 8.85 13.35", "Cu 1.79 7.12 13.35", "Cu 1.79 5.04 14.52", "Cu 0.00 6.85 14.87", "Cu 1.79 8.76 15.09", "Cu 0.00 10.54 15.14", "Cu 1.79 12.31 15.16", "Cu 0.00 14.08 15.17", "Cu 1.79 15.85 15.20", "Cu 0.00 1.38 15.28", "Cu 1.79 2.98 15.62", "Cu 0.00 4.75 16.12", "Cu 1.79 6.65 16.48", "Cu 0.00 8.53 16.73", "Cu 1.79 10.40 16.89", "Cu 0.00 12.20 16.96", "Cu 1.79 13.95 17.01", "Cu 0.00 15.66 17.09", "Cu 1.79 1.12 17.26", "Cu 0.00 2.78 17.50", "Cu 1.79 4.55 17.81", "Cu 0.00 6.41 18.12", "Cu 1.79 8.32 18.38", "Cu 0.00 10.20 18.59", "Cu 1.79 12.03 18.74", "Cu 0.00 13.78 18.87", "Cu 1.79 15.46 19.00", "Cu 0.00 0.92 19.17", "Cu 1.79 2.60 19.35", "Cu 0.00 4.35 19.55", "Cu 1.79 6.19 19.79", "Cu 0.00 8.09 20.03", "Cu 1.79 9.99 20.28", "Cu 0.00 11.84 20.51", "Cu 1.79 13.59 20.71", "Cu 0.00 15.27 20.90", "Cu 1.79 0.73 21.06", "Cu 0.00 2.41 21.20", "Cu 1.79 4.16 21.32", "Cu 0.00 5.99 21.48", "Cu 1.79 7.87 21.68", "Cu 0.00 9.78 21.95", "Cu 1.79 11.64 22.26", "Cu 0.00 13.41 22.56", "Cu 1.79 15.07 22.80", "Cu 0.00 0.53 22.97", "Cu 1.79 2.24 23.06", "Cu 0.00 3.99 23.11", "Cu 1.79 5.79 23.18", "Cu 0.00 7.66 23.33", "Cu 1.79 9.54 23.58", "Cu 0.00 11.44 23.95", "Cu 1.79 13.21 24.45", "Cu 0.00 14.81 24.79", "Cu 1.79 0.34 24.87", "Cu 0.00 2.11 24.90", "Cu 1.79 3.88 24.91", "Cu 0.00 5.65 24.93", "Cu 1.79 7.43 24.98", "Cu 0.00 9.34 25.20", "Cu 1.79 11.15 25.55"]}, "notes_on_the_results": {"doubts": ["The grains are distorted even in their middles (an atom's neighbours lie up to 0.14 Å from their places), so the two boundaries interact. ", "Its other forms may differ from it only in their grains' thickness."]}, "run_times": ["search for the boundary's low forms, on the learned potential NEP89 (in LAMMPS) and the learned potential PET-MAD, 2 runs: 468 to 471 s each on 16 vCPUs (AMD EPYC).", "r²SCAN relaxation of the bulk, in our DFT code (1 atoms): 13 s on 16 vCPUs (AMD EPYC).", "r²SCAN relaxation of one form of the boundary, with single points of it and of the perfect crystal, in our DFT code, 2 runs (132 to 134 atoms): 277 to 401 s each on 32 vCPUs (AMD EPYC).", "r²SCAN relaxation of one form of the boundary, with single points of it and of the perfect crystal, in our DFT code (128 atoms): 482 s on 16 vCPUs (AMD EPYC).", "r²SCAN single points of the bicrystal and the perfect crystal, in our DFT code, 3 runs (67 to 134 atoms): 817 to 2,008 s each on 32 vCPUs (AMD EPYC).", "search for the weakest cut, on the learned potential PET-MAD (134 atoms): 116 s on 16 vCPUs (AMD EPYC).", "r²SCAN relaxation and single point of the cleaved cell, in our DFT code, 2 runs (134 atoms): 816 to 1,378 s each on 32 vCPUs (AMD EPYC).", "PBEsol relaxation of the bulk, in our DFT code (1 atoms): 12 s on 16 vCPUs (AMD EPYC).", "PBEsol single points of the bicrystal and the perfect crystal, in our DFT code (134 atoms): 433 s on 32 vCPUs (Intel Xeon).", "PBEsol single point of the cleaved cell, in our DFT code (134 atoms): 635 s on 32 vCPUs (AMD EPYC).", "RPBE relaxation of the bulk, in our DFT code (1 atoms): 13 s on 16 vCPUs (AMD EPYC).", "RPBE single points of the bicrystal and the perfect crystal, in our DFT code (134 atoms): 368 s on 32 vCPUs (AMD EPYC).", "RPBE single point of the cleaved cell, in our DFT code (134 atoms): 654 s on 32 vCPUs (AMD EPYC)."]}